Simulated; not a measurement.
{"formula": "Mn2TaGe", "space_group": "I4/mmm", "property": "Bader charges", "method": {"name": "r²SCAN, with Bader's analysis of the density", "program": "our DFT code", "known_error": "In our tests on over 100 crystals, our DFT code's and VASP's mean charges of an element differed by 0.01 e in the median, and by about 0.3 e at most, in perchlorates, where our DFT code's match a calculation with all the electrons."}, "notes": ["A Bader charge is not an oxidation state: in a salt it's usually smaller, and in an alloy it also counts how the atoms share the space.", "Our own script averages the atoms' charges, and gives any maximum of the density on a bond between two like atoms of a non-metal or metalloid to those atoms.", "Electrons between the atoms, as in an electride, count as an atom's unless the density has a maximum there.", "The values leave out spin–orbit coupling.", "The remaining notes are on the crystal's structure and ground state.", "r²SCAN can give a metal moments that are too large, or that the real one lacks, and can choose the wrong order.", "r²SCAN's large moments on Mn made several metals' volumes over 5% too large in our tests."], "caution": "The crystal's structure or ground state is in some doubt; see the notes after the results.", "structure": {"cell": {"a": 3.79, "c": 8.332}, "sites": [["Mn", "4d", 0, 0.5, 0.25], ["Ta", "2a", 0, 0, 0], ["Ge", "2b", 0, 0, 0.5]], "relaxed_in": "r²SCAN", "starting_structure": "a calculated one from the Alexandria database"}, "values": {"mean_charges_e": {"Mn": 0.21, "Ta": 0.53, "Ge": -0.94}, "mean_basin_volumes_Å3": {"Mn": 12.9, "Ta": 16.2, "Ge": 17.8}}, "ground_state": {"method": "r²SCAN", "program": "our DFT code", "energy_above_hull_meV_per_atom": 171, "magnetic_order": "antiferromagnetic", "kind_of_order_is_decided_in_this_method": false}, "notes_on_the_results": {"notes": ["The remaining notes are on the crystal's structure and ground state.", "The crystal's relaxation began in space group Fm-3m with 4 atoms in the primitive cell, and didn't keep that symmetry.", "The magnetic order is undecided, since the lowest states are too close to rank with confidence.", "Against the structure on which the magnetic orders were first compared, the lowest one's relaxation strains the crystal by up to 24.8%."]}, "run_times": {"this_property": ["Our DFT code, r²SCAN single point with Bader charges (8 atoms, 726 k-points, spin-polarised): 43 s on 4 vCPUs (AMD EPYC)."]}}